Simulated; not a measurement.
{"formula": "CeScO3", "space_group": "Pnma", "property": "electric field gradients and quadrupole couplings", "method": {"name": "r²SCAN+U (U = 1 eV on Ce)", "program": "dft", "known_error": "In our tests on 74 crystals, none a known magnet or with a U, 83 quadrupole couplings lay typically 10% from the measured ones, but small ones can be far off, and in four salts with nearly degenerate d orbitals Fe's Mössbauer splittings were mostly 1.6 to 3 times too large."}, "notes": ["The gradients are for atoms at rest. Vzz is the tensor's principal value of largest size. A coupling is the size of eQVzz/h, for the isotope's tabulated quadrupole moment Q (Stone, IAEA, INDC(NDS)-0833, 2021). A site's number counts its element's sites in the structure's order.", "Spin–orbit coupling is left out, which can move the gradients at and beside Ce. In our tests it moved some heavy elements' by next to nothing, and Bi's in Bi₂Se₃ by over half.", "The gradients are those of the magnetic state, whose order, uneven filling of the orbitals or slight distortion can give a site a gradient or an asymmetry that the structure's symmetry forbids. Where it makes a site's atoms differ, the largest is given. An NQR line leaves out the hyperfine field of that order, which would split it.", "The remaining notes are on the crystal's structure and ground state.", "In our tests on UO₂, CeO₂ and CeF₃, the gap in r²SCAN+U was about 1 to 3 eV too narrow (against the measured gaps in Chen and Kaltsoyannis, J. Phys. Chem. C 126, 11426, 2022; Lukens et al., Chemical Science, 2023; and Itoh et al., Journal of Luminescence, 2009).", "r²SCAN+U can choose the wrong magnetic order, or give one to a crystal that really has none."], "caution": "Some of these results are doubtful; see the notes after them.", "structure": {"cell": {"a": 5.808, "b": 8.049, "c": 5.626}, "sites": [["Ce", "4c", 0.0527, 0.25, 0.4877], ["Sc", "4a", 0, 0, 0], ["O", "4c", 0.4623, 0.25, 0.6045], ["O", "8d", 0.201, 0.5546, 0.6999]], "relaxed_in": "r²SCAN+U (U = 1 eV on Ce)", "starting_structure": "a calculated one from the Materials Project"}, "values": {"sites": {"Ce": {"Vzz_1e21_V_per_m2": null}, "Sc": {"Vzz_1e21_V_per_m2": 0.71, "asymmetry": 0.9, "Vzz_axis": "at 77° to its shortest bond (to O)", "isotope": "45Sc", "quadrupole_coupling_size_MHz": 3.79, "highest_NQR_line_MHz": 0.741}, "O1": {"Vzz_1e21_V_per_m2": 0.79, "asymmetry": 0.35, "isotope": "17O", "quadrupole_coupling_size_MHz": 0.491, "highest_NQR_line_MHz": 0.144}, "O2": {"Vzz_1e21_V_per_m2": 2.11, "asymmetry": 0.24, "isotope": "17O", "quadrupole_coupling_size_MHz": 1.31, "highest_NQR_line_MHz": 0.388}}}, "ground_state": {"method": "r²SCAN+U", "program": "dft", "energy_above_hull_meV_per_atom": 0, "magnetic_order": "antiferromagnetic", "kind_of_order_is_decided_in_this_method": false}, "notes_on_the_results": {"notes": ["In 10²¹ V/m², Vzz comes out as −12.8 (asymmetry 0.19) at Ce. That isn't given as a value, since the f shell may be partly filled, and this calculation can't be relied on for which of its orbitals are filled.", "Where the asymmetry is near 1, Vzz's sign and axis say little.", "The remaining notes are on the crystal's structure and ground state.", "Learned potentials relaxed some other structures of this formula and put them higher, and DFT didn't calculate them, so one may still be lower.", "The magnetic order is undecided, since the lowest states are too close to rank with confidence.", "The gap depends on the order: in r²SCAN+U and on the same k-points, another state, with a net moment of 0.5 μB per formula unit, has a gap that is 0.16 eV narrower.", "The electrons with a U may settle in several states, and this is the lowest that a search found in this cell."]}, "run_times": {"this_property": ["r²SCAN+U single point with electric field gradients (20 atoms, 150 k-points, spin-polarised): 85 s on 16 vCPUs (AMD EPYC)."]}}